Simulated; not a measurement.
{"formula": "C7H4F2O2", "space_group": "P2_1/c", "property": "orbital make-up of the electronic states", "method": {"name": "r²SCAN+rVV10, with Löwdin's projections of the states", "program": "our DFT code", "known_error": "In our tests on 61 crystals, our DFT code and VASP agreed within 0.05 eV on a centre and 1 point on a share nine times in ten, but another choice of orbitals often changes a share by 10 to 60% of itself, and typically moves a centre by 0.1 eV, or by 0.3 for an early metal's d and 0.7 for a metal's p."}, "notes": ["Our DFT code projects the states on free atoms' orbitals, made orthogonal by Löwdin's method, and our own script averages over energy, so counts and shares are approximate.", "A shell's centre is the mean energy of the middle 80% of its filled states, over all its element's atoms, and its marks are the means around their 10% and 90% points. Its count includes its share of the bonds, so a formally empty shell has one too.", "Energies are from the valence-band top, and states are counted down to −12 eV. A shell may have gaps between its marks, so its centre is a mean and needn't be a level. Weight in a distant band can pull a mark far out, and the centre too.", "The shares of the highest filled and the lowest empty state are means over any states that are degenerate with them. Those within 0.3 eV can differ, since a flatter band nearby can outweigh that state.", "The rest of the states lies in shells that aren't named, such as most elements' outer s, or in no orbital, as between the atoms.", "The remaining notes are on the crystal's structure and ground state.", "In a crystal of molecules, the gap in r²SCAN+rVV10 was typically 35 to 45% narrower than by G₀W₀ in our tests."], "caution": "Some of these results are doubtful; see the notes after them.", "values": {"filled_shells": {"C 2p": {"electrons_per_atom": 2.6, "centre_eV": -4.92, "lower_mark_eV": -9.7, "upper_mark_eV": -0.5}, "H 1s": {"electrons_per_atom": 0.6, "centre_eV": -5.9, "lower_mark_eV": -10.4, "upper_mark_eV": -3.0}, "O 2p": {"electrons_per_atom": 4.7, "centre_eV": -4.11, "lower_mark_eV": -8.7, "upper_mark_eV": -1.2}, "F 2p": {"electrons_per_atom": 5.3, "centre_eV": -5.75, "lower_mark_eV": -9.0, "upper_mark_eV": -2.8}}, "shares_within_0.3_eV_of_the_valence_band_top_percent": {"C 2p": 84, "F 2p": 14, "O 2p": 1, "the rest": 1}, "shares_within_0.3_eV_of_the_conduction_band_bottom_percent": {"C 2p": 75, "O 2p": 18, "F 2p": 2, "the rest": 5}, "shares_of_the_highest_filled_state_percent": {"C 2p": 86, "F 2p": 11, "O 2p": 2, "the rest": 1}, "shares_of_the_lowest_empty_state_percent": {"C 2p": 74, "O 2p": 17, "F 2p": 2, "the rest": 7}}, "structure": {"cell": {"a": 3.567, "b": 6.325, "c": 26.256, "beta": 89.35}, "sites": [["C", "4e", 0.0786, 0.1664, 0.1274], ["C", "4e", 0.1547, 0.1116, 0.1776], ["C", "4e", 0.1545, 0.0254, 0.0884], ["C", "4e", 0.307, 0.5846, 0.6874], ["C", "4e", 0.3092, 0.6741, 0.5982], ["C", "4e", 0.3851, 0.7274, 0.6486], ["C", "4e", 0.3956, 0.6808, 0.0557], ["H", "4e", 0.0431, 0.6812, 0.8809], ["H", "4e", 0.099, 0.2184, 0.2089], ["H", "4e", 0.0968, 0.0671, 0.0493], ["H", "4e", 0.3441, 0.6391, 0.9838], ["O", "4e", 0.272, 0.745, 0.0114], ["O", "4e", 0.4281, 0.0147, 0.4387], ["F", "4e", 0.3887, 0.6415, 0.7353], ["F", "4e", 0.4667, 0.087, 0.3382]], "relaxed_in": "r²SCAN+rVV10", "starting_structure": "a measured one from the Crystallography Open Database"}, "ground_state": {"method": "r²SCAN+rVV10", "program": "our DFT code", "energy_above_hull_meV_per_atom": 263, "magnetic_order": "none"}, "notes_on_the_results": {"notes": ["What a shell has below the lowest energy that is counted, as in the 2s bands of N, O and F, is left out, so its count can be short. That limit may run through a band here, so the marks and centres of H 1s may depend on it.", "The remaining notes are on the crystal's structure and ground state.", "Its volume ends 9% smaller than in the measured structure from which it began. The calculation leaves out thermal and zero-point expansion."]}, "run_times": {"this_property": ["Our DFT code, r²SCAN+rVV10 single point with density of states (60 atoms, 84 k-points, 432-point k-mesh for the density of states): 2.7 min on 16 vCPUs (Intel Xeon)."]}}